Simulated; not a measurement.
{"series": "The resistance of the Σ19 (532)[-111] symmetric tilt boundary in cubic conductors", "what_changes": "the conductor, and with it any crystal structure and the boundary's lowest form, such as which element lies on its plane", "about": "These values are gathered from the members' own records, and the series may have further members that aren't given here. A pair of members is compared in the methods that have both. The methods disagree on it if two put it in opposite orders, each by more than any stated margin, and it's otherwise too close to tell if one is within that margin. Signs are counted likewise. A percentage is null where the mean size is within the margin. Agreement between methods doesn't show that they're right.", "quantities": [{"quantity": "the specific resistance at 300 K, in fΩ m²", "methods_and_checks": [{"for": ["Cu (fcc)", "Ag (fcc)", "Al (fcc)", "Mo (bcc)", "Nb (bcc)", "Rh (fcc)"], "about": "Landauer transmission from plane-wave DFT, in r²SCAN, PBEsol and LAK (the meta-GGA of Lebeda, Aschebrock and Kümmel), across one flat, ordered boundary that r²SCAN relaxed from potentials' proposals. The resistance leaves out the perfect crystals' ballistic one. This method missed its lab check. As a share of what measured polycrystals show for each boundary crossed, which is itself uncertain by up to twofold, the median resistance of clean coincidence boundaries was about 90% in Al, 20% in Cu and 20% in Ni. Against less certain measurements it was about 50% in Au and 80% in Mo. Aluminium's coherent twin resisted 9 times as much as in its one measurement, in each of two programs. Earlier studies by this method missed too, as real boundaries in bulk metals resisted more than the calculated ones."}, {"for": ["Al3Sc (L12)", "NiAl (CsCl type)", "RhAl (CsCl type)", "RuAl (CsCl type)", "TiN (rock salt)"], "about": "Landauer transmission from plane-wave DFT, in r²SCAN, PBEsol and LAK (the meta-GGA of Lebeda, Aschebrock and Kümmel), across one flat, ordered boundary that r²SCAN relaxed from potentials' proposals. The resistance leaves out the perfect crystals' ballistic one. We found no usable measurement of the resistance of a boundary or fault in such a compound. On elemental metals' clean boundaries this method missed its lab check, as in earlier studies, since real polycrystals resisted up to several times as much."}, {"for": ["Au (fcc)", "Ir (fcc)", "Ta (bcc)", "W (bcc)"], "about": "Landauer transmission from plane-wave DFT, in r²SCAN, PBEsol, LAK (the meta-GGA of Lebeda, Aschebrock and Kümmel) and PBEsol+SOC (with spin–orbit coupling), across one flat, ordered boundary that r²SCAN relaxed from potentials' proposals. The resistance leaves out the perfect crystals' ballistic one. This method missed its lab check. As a share of what measured polycrystals show for each boundary crossed, which is itself uncertain by up to twofold, the median resistance of clean coincidence boundaries was about 90% in Al, 20% in Cu and 20% in Ni. Against less certain measurements it was about 50% in Au and 80% in Mo. Aluminium's coherent twin resisted 9 times as much as in its one measurement, in each of two programs. Earlier studies by this method missed too, as real boundaries in bulk metals resisted more than the calculated ones."}, {"for": ["CoAl (CsCl type)"], "about": "The resistance leaves out the perfect crystals' ballistic one. We found no usable measurement of the resistance of a boundary or fault in such a compound. On elemental metals' clean boundaries this method missed its lab check, as in earlier studies, since real polycrystals resisted up to several times as much."}, {"for": ["IrAl (CsCl type)"], "about": "Landauer transmission from plane-wave DFT, in r²SCAN, PBEsol, LAK (the meta-GGA of Lebeda, Aschebrock and Kümmel) and PBEsol+SOC (with spin–orbit coupling), across one flat, ordered boundary that r²SCAN relaxed from potentials' proposals. The resistance leaves out the perfect crystals' ballistic one. We found no usable measurement of the resistance of a boundary or fault in such a compound. On elemental metals' clean boundaries this method missed its lab check, as in earlier studies, since real polycrystals resisted up to several times as much."}, {"for": ["Pd (fcc)", "V (bcc)"], "about": "The resistance leaves out the perfect crystals' ballistic one. This method missed its lab check. As a share of what measured polycrystals show for each boundary crossed, which is itself uncertain by up to twofold, the median resistance of clean coincidence boundaries was about 90% in Al, 20% in Cu and 20% in Ni. Against less certain measurements it was about 50% in Au and 80% in Mo. Aluminium's coherent twin resisted 9 times as much as in its one measurement, in each of two programs. Earlier studies by this method missed too, as real boundaries in bulk metals resisted more than the calculated ones."}, {"for": ["Pt (fcc)"], "about": "The resistance leaves out the perfect crystals' ballistic one. This method missed its lab check. As a share of what measured polycrystals show for each boundary crossed, which is itself uncertain by up to twofold, the median resistance of clean coincidence boundaries was about 90% in Al, 20% in Cu and 20% in Ni. Against less certain measurements it was about 50% in Au and 80% in Mo. Aluminium's coherent twin resisted 9 times as much as in its one measurement, in each of two programs. Earlier studies by this method missed too, as real boundaries in bulk metals resisted more than the calculated ones."}], "members": [{"member": "Cu (fcc)", "r²SCAN": 0.162, "PBEsol": 0.161, "LAK": 0.167}, {"member": "Ag (fcc)", "r²SCAN": 0.182, "PBEsol": 0.2, "LAK": 0.173}, {"member": "Al (fcc)", "r²SCAN": 0.351, "PBEsol": 0.313, "LAK": 0.363}, {"member": "Al3Sc (L12)", "r²SCAN": 2.43, "PBEsol": 2.32, "LAK": 2.5}, {"member": "Au (fcc)", "r²SCAN": 0.245, "PBEsol": 0.27, "LAK": 0.223, "PBEsol+SOC": 0.305}, {"member": "CoAl (CsCl type)"}, {"member": "Ir (fcc)", "note": "In the transmission's longer slab r²SCAN leaves a force of 0.10 eV/Å on a relaxed atom.", "r²SCAN": 0.642, "PBEsol": 0.621, "LAK": 0.681, "PBEsol+SOC": 0.648}, {"member": "IrAl (CsCl type)", "note": "In PBEsol, LAK and PBEsol+SOC: a crystal's potential in the slab strays from its bulk's by over 0.15 eV somewhere, so the slab may be too short. In PBEsol+SOC: the program didn't reach its target for the k-points. In the transmission's longer slab r²SCAN leaves a force of 0.28 eV/Å on a relaxed atom.", "r²SCAN": 6.48, "PBEsol": 5.9, "LAK": 8.03, "PBEsol+SOC": 7.11}, {"member": "Mo (bcc)", "note": "In the transmission's longer slab r²SCAN leaves a force of 0.10 eV/Å on a relaxed atom.", "r²SCAN": 0.766, "PBEsol": 0.744, "LAK": 0.794}, {"member": "Nb (bcc)", "note": "The bicrystal in which it was searched was distorted even in its grains' middles, so thicker grains may have another form.", "r²SCAN": 0.589, "PBEsol": 0.566, "LAK": 0.615}, {"member": "NiAl (CsCl type)", "note": "The bicrystal in which it was searched was distorted even in its grains' middles, so thicker grains may have another form.", "r²SCAN": 0.512, "PBEsol": 0.491, "LAK": 0.551}, {"member": "Pd (fcc)"}, {"member": "Pt (fcc)"}, {"member": "Rh (fcc)", "r²SCAN": 0.437, "PBEsol": 0.445, "LAK": 0.425}, {"member": "RhAl (CsCl type)", "note": "In the transmission's longer slab r²SCAN leaves a force of 0.14 eV/Å on a relaxed atom.", "r²SCAN": 3.36, "PBEsol": 3.23, "LAK": 3.56}, {"member": "RuAl (CsCl type)", "note": "In the transmission's longer slab r²SCAN leaves a force of 0.12 eV/Å on a relaxed atom.", "r²SCAN": 0.844, "PBEsol": 0.807, "LAK": 0.892}, {"member": "Ta (bcc)", "note": "The bicrystal in which it was searched was distorted even in its grains' middles, so thicker grains may have another form.", "r²SCAN": 0.662, "PBEsol": 0.622, "LAK": 0.715, "PBEsol+SOC": 0.632}, {"member": "TiN (rock salt)", "note": "In the transmission's longer slab r²SCAN leaves a force of 0.11 eV/Å on a relaxed atom.", "r²SCAN": 1.28, "PBEsol": 1.27, "LAK": 1.28}, {"member": "V (bcc)"}, {"member": "W (bcc)", "r²SCAN": 1.18, "PBEsol": 1.11, "LAK": 1.34, "PBEsol+SOC": 1.31}]}]}